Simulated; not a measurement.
{"formula": "RaRhIrO6", "space_group": "P312", "property": "relaxed structure and formation energy", "method": {"name": "r²SCAN", "program": "our DFT code", "known_error": "On oxides and halides in our tests, it missed measured formation enthalpies by 0.07 eV per atom and volumes by 1% on average."}, "notes": ["A learned potential took the relaxation's first steps, and DFT finished it. No distortion of lower symmetry was looked for, except any that an order of spins or orbitals brings, so the crystal may be unstable against one.", "The values with spin–orbit coupling rest on a further run, with no atom moved. All the others leave it out. In our tests on six compounds, our DFT code and VASP differed by 0.01 eV per atom on average in the coupling's effect on the formation energy.", "The hull is built from a list of measured and predicted phases of these elements, in the same method. Most of those were relaxed by a learned potential and then loosely by DFT, which in a few left the potential's cell as it was.", "In our tests the cohesive energies of 22 transition metals missed by 0.4 eV per atom on average, and a compound carries its elements' errors in proportion.", "The formation energy is relative to bcc Ra, fcc Rh, fcc Ir and O₂ molecules.", "Our list of phases has no other structure of this formula, so none was compared.", "Nearly all the compounds of Ra from which the hull is built are copies of like elements' compounds, so a missing competing phase is likelier than usual.", "Radium has no stable isotope, so this crystal is radioactive."], "caution": "Some of these results are doubtful; see the notes after them.", "values": {"formation_energy_eV_per_atom": -1.365, "energy_above_hull_meV_per_atom": 31, "cohesive_energy_eV_per_atom": 4.82, "band_gap_eV": 0.0, "states_at_fermi_level_per_eV_per_atom": 0.21, "unenhanced_sommerfeld_coefficient_mJ_per_K2_per_mol_of_atoms": 0.5, "density_g_per_cm3": 7.38, "volume_Å3_per_atom": 15.43, "magnetic_order": "none", "formation_energy_with_spin_orbit_eV_per_atom": -1.386, "band_gap_with_spin_orbit_eV": 0.0, "states_at_fermi_level_with_spin_orbit_per_eV_per_atom": 0.2, "dimensions_of_bonding": 3, "is_polar": false, "nearest_neighbours_Å": {"Ir–O": 1.93, "Rh–O": 1.96, "Ra–O": 2.76}, "neighbours": {"Ra": "6 O at 2.76 Å [RaO₆ octahedron, angles 83 to 98°; 6 more O at 3.65 Å]", "Rh": "6 O at 1.96 Å [RhO₆ octahedron, angles 76 to 102°]", "Ir": "6 O at 1.93 Å [IrO₆ octahedron, angles 78 to 102°]", "O": "1 Ir at 1.93 Å, 1 Rh at 1.96 Å (Ir–O–Rh 103°) and 1 Ra at 2.76 Å"}, "shortest_distances_of_other_pairs_Å": {"Rh–Ir": 3.05}, "lowest_mixture_of_other_formulas": [{"formula": "Ra3Ir2O9", "space_group": "R-3c", "share_of_atoms": 0.518, "formation_energy_eV_per_atom": -1.855, "structure_is_by_analogy": true}, {"formula": "Rh2IrO6", "space_group": "P4_2/mnm", "share_of_atoms": 0.333, "formation_energy_eV_per_atom": -0.979, "structure_is_by_analogy": true}, {"formula": "RhO2", "space_group": "P4_2/mnm", "share_of_atoms": 0.111, "formation_energy_eV_per_atom": -0.956, "structure_is_from": "the Materials Project"}, {"formula": "O2", "space_group": "C2/m", "share_of_atoms": 0.037, "formation_energy_eV_per_atom": -0.028, "structure_is_from": "the Materials Project"}], "energy_above_that_mixture_meV_per_atom": 31}, "structure": {"cell": {"a": 5.286, "c": 5.738}, "sites": [["Ra", "1a", 0, 0, 0], ["Rh", "1d", "1/3", "2/3", 0.5], ["Ir", "1f", "2/3", "1/3", 0.5], ["O", "6l", 0.4005, 0.005, 0.6885]], "relaxed_in": "r²SCAN", "before_relaxation": {"source": "a guess, made by putting other elements into another crystal's structure, with its cell estimated from like compounds, by learned potentials and a fit to DFT's volumes", "space_group": "P312", "cell": {"a": 5.32, "c": 5.621}, "sites": [["Ra", "1a", 0, 0, 0], ["Rh", "1d", "1/3", "2/3", 0.5], ["Ir", "1f", "2/3", "1/3", 0.5], ["O", "6l", 0.3905, 0.008, 0.6888]]}}, "notes_on_the_results": {"notes": ["The states at the Fermi level are averaged over about 0.1 eV. Its bands overlap so little that this average may be what gives it most of them, so they and the Sommerfeld coefficient are only rough.", "Through its 6 O, Ra shares corners with 6 Rh and 6 Ir. Through its 6 O, Rh shares edges with 3 Ir, and corners with 6 Ra. Through its 6 O, Ir shares edges with 3 Rh, and corners with 6 Ra.", "The relaxed crystal is itself among the listed phases, one built by analogy with a form of BaRhIrO₆.", "No lower state came from starting with parallel or opposed spins. The first, coarse run had moments, which died in the relaxation.", "It has no gap, as the valence and conduction bands overlap, by at least 0.09 eV.", "With spin–orbit coupling it has no gap, as the valence and conduction bands overlap by at least 0.26 eV. Without it there is none, as they overlap by at least 0.09 eV. The two overlaps come from different k-points, so a change in them needn't all be the coupling's."]}, "run_times": {"relaxation_and_ground_state": ["The learned potential PET-MAD, first guess at the structure, which DFT may not use (9 atoms): 14 s on 4 vCPUs (AMD EPYC).", "Our DFT code, r²SCAN single point, 12 runs: from 10 s (9 atoms, 150 k-points, light settings) to 93 s (18 atoms, 75 k-points, spin-polarised, light settings) on 4 vCPUs (Intel Xeon), summing to 8.3 min.", "Our DFT code, r²SCAN single point, 4 runs (18 atoms, spin-polarised, light settings): from 39 s (90 k-points) to 50 s (96 k-points) on 16 vCPUs (Intel Xeon), summing to 3.0 min.", "Our DFT code, r²SCAN relaxation, 2 runs (9 atoms, 7×7×7 k-mesh, spin-polarised): 70 s (5 steps) and 1.7 min (6 steps) on 16 vCPUs (Intel Xeon).", "Our DFT code, r²SCAN single point with band energies, 2 runs (9 atoms, 448 k-points): 22 s (bands at 231 k-points) and 28 s (bands at 656 k-points) on 16 vCPUs (Intel Xeon).", "Our DFT code, r²SCAN single point with band energies, 2 runs (9 atoms, 448 k-points): 21 s (bands at 12 k-points) and 24 s (bands at 21 k-points) on 4 vCPUs (Intel Xeon).", "Our DFT code, r²SCAN single point with density of states (9 atoms, 180 k-points, 1,440-point k-mesh for the density of states): 28 s on 4 vCPUs (Intel Xeon).", "Our DFT code, r²SCAN+SOC single point with density of states (9 atoms, 180 k-points, 1,440-point k-mesh for the density of states): 47 s on 16 vCPUs (Intel Xeon).", "Our DFT code, r²SCAN+SOC single point with band energies (9 atoms, 180 k-points, bands at 11 k-points): 19 s on 16 vCPUs (Intel Xeon).", "Together these used 2.7 vCPU-hours."]}}